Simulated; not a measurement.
{"formula": "Rb2Pb2Ti2O7", "space_group": "P-3m1", "property": "spin–orbit splittings at the band edges", "method": {"name": "r²SCAN with spin–orbit coupling", "program": "dft", "known_error": "In our tests on 11 semiconductors with no atom heavier than tellurium, r²SCAN's split-off energies were typically 5% under the measured ones (in Carrier and Wei, arXiv:cond-mat/0403409), while its gaps are usually too narrow, and its spin splittings have had only one test against measurement (Sakano et al., arXiv:1205.3005)."}, "notes": ["The bands, and so the gap, were made self-consistent with spin–orbit coupling, with no atom moved.", "The crystal has an inversion, which with time reversal keeps every level twofold, so no band's spins are split.", "The remaining notes are on the crystal's structure and ground state.", "In a wide-gap oxide of Ti, V, Nb, Ta, Mo or W, the gap in r²SCAN is typically 0 to 15% below the measured edge of absorption, by our tests.", "With spin–orbit coupling a gap in r²SCAN is usually too narrow, so it needn't be nearer the real one than the gap without."], "values": {"r²SCAN_gap_without_the_coupling_eV": 3.68, "r²SCAN_gap_with_the_coupling_eV": 3.56, "valence_top_at": "Γ", "conduction_bottom_at": "A", "valence_spin_splitting_meV": 0, "valence_spin_splitting_coefficient_α_eV_Å": 0, "conduction_spin_splitting_meV": 0, "conduction_spin_splitting_coefficient_α_eV_Å": 0}, "structure": {"cell": {"a": 6.017, "c": 8.226}, "sites": [["Rb", "2d", "1/3", "2/3", 0.413], ["Pb", "2d", "1/3", "2/3", 0.8672], ["Ti", "2c", 0, 0, 0.2243], ["O", "1a", 0, 0, 0], ["O", "6i", 0.1648, 0.8352, 0.7072]], "relaxed_in": "r²SCAN", "starting_structure": "a guess, made by putting other elements into another crystal's structure, and relaxing or resizing it with learned potentials"}, "ground_state": {"method": "r²SCAN", "program": "dft", "energy_above_hull_meV_per_atom": 0, "magnetic_order": "none"}, "notes_on_the_results": {"notes": ["Without the coupling, neither edge is a threefold level that lies clear of the other bands, so no split-off energy is given."]}, "run_times": {"this_property": ["r²SCAN+SOC single point with band energies (13 atoms, 36 k-points, with a search for the band edges over many further k-points): 12 s on 16 vCPUs (AMD EPYC)."]}}